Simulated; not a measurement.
{"formula": "ZrRu3B", "space_group": "Pm-3m", "property": "electric field gradients and quadrupole couplings", "method": {"name": "r²SCAN", "program": "dft", "known_error": "In our tests on 74 crystals, 83 quadrupole couplings of various elements lay typically 10% from the measured ones, and within 25% four times in five, though small ones can be far off."}, "notes": ["The gradients are for atoms at rest. Vzz is the tensor's principal value of largest size. A coupling is the size of eQVzz/h, for the isotope's tabulated quadrupole moment Q (Stone, IAEA, INDC(NDS)-0833, 2021)."], "structure": {"cell": {"a": 4.103}, "sites": [["Zr", "1a", 0, 0, 0], ["Ru", "3c", 0, 0.5, 0.5], ["B", "1b", 0.5, 0.5, 0.5]], "relaxed_in": "r²SCAN", "starting_structure": "a calculated one, made by putting other elements into a structure from the Materials Project or the Crystallography Open Database and relaxing it with the learned potential PET-OMat"}, "values": {"sites": {"Zr": {"Vzz_1e21_V_per_m2": 0.0}, "Ru": {"Vzz_1e21_V_per_m2": -9.37, "asymmetry": 0.0, "Vzz_axis": "along ⟨100⟩ (towards a neighbouring B)", "isotope": "101Ru", "quadrupole_coupling_size_MHz": 104, "highest_NQR_line_MHz": 31.3}, "B": {"Vzz_1e21_V_per_m2": 0.0}}}, "ground_state": {"method": "r²SCAN", "program": "dft", "energy_above_hull_meV_per_atom": 8, "magnetic_order": "none"}, "notes_on_the_results": {"notes": ["Among the atoms of Ru, Vzz lies along 3 different directions.", "By Löwdin's projections, Ru's d orbitals hold 7.28 electrons, and dxy + dx²−y² − (dxz + dyz)/2 − dz² is +0.22, with z along the axis of Vzz. These counts move charge from anions to cations, so they compare only between sites with like neighbours, and to about 0.03 electron. A positive imbalance makes Vzz more positive, but uneven p orbitals, which aren't counted, often outweigh it."]}, "run_times": {"this_property": ["r²SCAN single point with electric field gradients, 2 runs (5 atoms): 9 s (2,916 k-points) and 11 s (5,488 k-points) on 4 vCPUs (AMD EPYC).", "r²SCAN single point (5 atoms, 1,372 k-points): 6 s on 4 vCPUs (AMD EPYC).", "Together these used 1.7 vCPU-minutes."]}}